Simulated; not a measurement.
{"formula": "La2Rh2Zn", "space_group": "C2/c", "property": "plasma frequency and Fermi velocity", "method": {"name": "r²SCAN", "program": "The DFT code and BoltzTraP2 26.3.1", "known_error": "In our tests on 28 metals, its plasma frequencies missed the measured ones by 13% in the median and were mostly too high, most of all in the magnets Fe and FeSn, at 1.7 and 2.6 times the measured."}, "notes": ["BoltzTraP2 interpolated the bands from 746 irreducible k-points. The sums over the Fermi surface are at 300 K, without spin–orbit coupling. The plasma frequency is Drude's, unscreened. All electrons are taken to have one mean free path λ, which isn't calculated. Correlations that make electrons heavier are left out."], "structure": {"cell": {"a": 10.23, "b": 5.573, "c": 8.162, "beta": 108.97}, "sites": [["La", "8f", 0.1472, 0.152, 0.1501], ["Rh", "8f", 0.1311, 0.3526, 0.5243], ["Zn", "4e", 0, 0.625, 0.25]], "relaxed_in": "r²SCAN", "starting_structure": "a calculated one from the Alexandria database"}, "values": {"plasma_frequency_eV": 2.6, "rms_fermi_velocity_1e5_m_per_s": 3.29, "resistivity_times_mean_free_path_1e-16_ohm_m2": 25.2, "lowest_plasma_frequency_eV": 2.48, "highest_plasma_frequency_eV": 2.7, "resistivity_times_mean_free_path_along_best_axis_1e-16_ohm_m2": 24.1, "resistivity_times_mean_free_path_along_worst_axis_1e-16_ohm_m2": 27.1}, "ground_state": {"method": "r²SCAN", "program": "dft", "energy_above_hull_meV_per_atom": 22, "magnetic_order": "none"}, "notes_on_the_results": {"notes": ["The plasma frequency is 2.70 eV at 2° from the normal to the bc plane, 2.61 along b and 2.48 at 2° from c, with a root mean square of 2.60. On their own k-mesh, these sums have 0.52 states per eV and atom at the Fermi level.", "The resistivity times λ is 24.1 × 10⁻¹⁶ Ω m² along b, 24.5 at 6° from a and 27.1 at 6° from the normal to the ab plane, with a harmonic mean of 25.2."]}, "run_times": {"this_property": ["r²SCAN single point with band energies, 5 runs (10 atoms, 200 k-points): from 15 s (bands at 112 k-points) to 33 s (bands at 320 k-points) on 16 vCPUs (AMD EPYC), summing to 2.2 min.", "BoltzTraP2, band interpolation and Boltzmann transport, 3 runs (10 atoms, 6 bands): from 4 s (112 irreducible k-points) to 5 s (746 irreducible k-points) on 4 vCPUs (AMD EPYC), summing to 13 s.", "Together these used 36 vCPU-minutes."]}}